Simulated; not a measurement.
{"fragment": "BN", "formula": "BN", "face": "NbSi₂(10-12)", "about": "Part of a survey of atoms and small clusters of C, B, Si and P, some with N or O, which a precursor or co-reactant might leave in the thermal atomic layer deposition of NbSi2 on itself. The slab was cut from the crystal at rev-vdW-DF2's lattice (a = 4.810, c = 6.607 Å), and is 7.6 Å thick, with its lowest 52% of atoms held and Si outermost. In rev-vdW-DF2 it had the lowest surface energy, by only 1 to 3%, of 24 endings of 6 low-index faces that aren't polar, each in its smallest cell, at chemical potentials midway between those of the film's equilibria with its two neighbouring solids. In rev-vdW-DF2's tests of this slab with Cl, CO and an adatom, a finer k-mesh than the energies' moved an energy of adsorption by up to 0.006 eV (0.5%), a wider cell (where the site was the same) by 0.01 eV (1.0%), and more held layers by 0.03 eV (2.5%), where the percentages are of those energies' mean size.", "method": "Plane-wave PAW DFT. rev-vdW-DF2 made the structures and vibrations, from starts that learned potentials proposed, and r²SCAN+rVV10, optB88-vdW and RPBE are single points on those structures. optB88-vdW is close kin to rev-vdW-DF2, so their agreement shows little, and RPBE has no dispersion, so it binds large fragments too weakly. A star marks what is adsorbed. Each fragment is alone in its cell on a clean face, where a film that grows is crowded and rough. Energies are electronic, with no zero-point energy unless they say so. The slab is Nb27Si60, with its lowest 45 atoms held, in a cell of 1.53 nm² by 22.5 Å, with a dipole correction. Its k-mesh is 2×2 shifted for structures and 3×3 shifted for energies, which are extrapolated from a Gaussian smearing of 0.2 eV. Each energy had a search for lower electronic states. rev-vdW-DF2's also tested for a magnet, and the other methods have spin only where it found one. Free molecules and solids were relaxed in rev-vdW-DF2 too, in cells and meshes of their own, and each method has one cutoff for them and the slab. Atoms count as bonded within 1.22 times the sum of their covalent radii plus 0.1 Å, and hollows of different stacking aren't told apart. Wavenumbers are with the slab held still, so by the reduced mass the stretch of a bond to one of its atoms is too low, by up to about half where that atom is much the lighter.", "search": "The learned potential PET-MAD relaxed 40 starts, which were made by docking it at random sites. It then tried 16 changes to the lowest. Another learned potential relaxed 48 more starts. DFT relaxed 5 of the proposed structures.", "known_errors": ["Against 9 binding energies of H, O and small molecules on Ru, Rh and Ir, derived from measurements, the mean absolute error was 0.33 eV (29% of the mean size) in rev-vdW-DF2, 0.49 (43%) in r²SCAN+rVV10, 0.33 (29%) in optB88-vdW and 0.29 (25%) in RPBE. In rev-vdW-DF2, all of them were too strong. RPBE's error is mostly that of NH₃ and two alkanes, which it binds too weakly or not at all. In rev-vdW-DF2, 7 differences between them of over 0.2 eV (0.61 on average) were 25% off, and 100% had the right sign. So rev-vdW-DF2 missed our pass mark (0.2 eV and 25%, with differences under 50% off and 85% right in sign). Trends between faces are barely tested. No measured case had a halogen, a precursor or a large ligand, or was on Mo or a compound.", "No measured case had B, Si, P, a bare cluster or a C–C scission, and the error in an energy of formation grows with each atom.", "A random 75 early fragments were searched again, about three times as hard and from another seed. In rev-vdW-DF2 that found a state over 0.1 eV lower (3% of a mean formation energy) in 6 of them, by at most 0.8 eV. The larger ones among them had had about 50 to 65 starts on PET-MAD, where later ones have 112."], "formation_energy_eV": {"reaction": "BH3(g) + NH3(g) → BN* + 3 H2(g)", "rev-vdW-DF2": -1.5, "r²SCAN+rVV10": -1.39, "optB88-vdW": -1.41, "RPBE": -0.85, "range": "0.65 eV, 50% of their mean size (0.11 eV without RPBE)", "signs": "agree"}, "in_rev-vdW-DF2": {"bonded": "B to 2 Nb and 2 Si; N to 2 Nb and 1 Si", "bonds_to_the_slab_Å": {"B1–Si(s)": [2.12, 2.17], "B1–Nb(s)": [2.4, 2.51], "N2–Si(s)": [1.74], "N2–Nb(s)": [2.29, 2.32]}, "own_bonds_Å": {"B1–N2": 1.41}, "bader_charge_e": -1.87, "bader_charges_e": {"B1": 0.21, "N2": -2.08}, "work_function_eV": {"clean": 4.98, "with_it": 4.9}, "d_band_centre_of_the_bonded_atoms_when_clean_eV": 0.6, "largest_move_of_a_slab_atom_Å": 0.19, "wavenumbers_cm-1": "309 338 393 453 544 1190", "poses_and_their_eV_above_it_on_the_structures_mesh": [["B to 2 Nb and 2 Si; N to 2 Nb and 1 Si", 0.0], ["B to 2 Nb and 1 Si; N to 1 Nb and 1 Si", 0.12], ["B to 2 Nb and 2 Si; N to 2 Nb and 1 Si", 0.2], ["B to 2 Nb and 1 Si; N to 1 Nb and 1 Si", 0.24], ["B to 2 Nb and 2 Si; N to 1 Nb and 1 Si", 0.36]], "structure_Å": "B1 0.00 0.00 0.09; N2 -0.57 -1.28 0.20; Nb(s) -1.82 -0.45 -1.57; Nb(s) 1.19 -1.61 -1.23; Si(s) -0.88 1.88 -0.54; Si(s) 1.89 0.86 -0.32; Si(s) -1.23 -2.82 -0.28"}, "run_times": ["a search for a fragment's poses with the learned potential PET-MAD (89 atoms): 198 s on 16 vCPUs (AMD EPYC).", "relaxations with a learned potential, and not DFT (89 atoms): 7 s on one shared H100.", "rev-vdW-DF2 relaxation of a slab, 6 runs (87 to 89 atoms): 33 to 198 s each on 16 vCPUs (AMD EPYC, Intel Xeon).", "rev-vdW-DF2 single point on a slab, with a search for lower electronic states, 3 runs (87 to 89 atoms): 16 to 308 s each on 16 vCPUs (AMD EPYC, Intel Xeon).", "r²SCAN+rVV10 single point on a slab, with a search for lower electronic states, 2 runs (87 to 89 atoms): 121 to 126 s each on 16 vCPUs (AMD EPYC).", "optB88-vdW single point on a slab, with a search for lower electronic states, 2 runs (87 to 89 atoms): 36 to 92 s each on 16 vCPUs (AMD EPYC, Intel Xeon).", "RPBE single point on a slab, with a search for lower electronic states, 2 runs (87 to 89 atoms): 31 to 78 s each on 16 vCPUs (AMD EPYC).", "rev-vdW-DF2 force constants of an adsorbate by finite differences in the DFT code (89 atoms): 155 s on 16 vCPUs (AMD EPYC)."]}